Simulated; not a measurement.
{"fragment": "AlH2(N(CH3)2)", "formula": "AlC2H8N", "face": "γ-TiAl(110)", "about": "Part of a network of reactions for the thermal atomic layer deposition of TiAl on itself. The slab was cut from the crystal at rev-vdW-DF2's lattice (a = 2.808, c = 4.064 Å), and is 8.4 Å thick, with its lowest 57% of atoms held and Al outermost. Its indices are those of the usual four-atom cell, whose a is √2 times that one. In rev-vdW-DF2 it had the lowest surface energy, by only 1 to 3%, of 8 endings of 5 low-index faces that aren't polar, each in its smallest cell, at chemical potentials midway between those of the film's equilibria with its two neighbouring solids. In rev-vdW-DF2's tests of this slab with Cl, CO and an adatom, a finer k-mesh than the energies' moved an energy of adsorption by up to 0.02 eV (1.3%), a wider cell (where the site was the same) by 0.02 eV (1.4%), and more held layers by 0.09 eV (6.0%), where the percentages are of those energies' mean size. The film is taken to be this form of the crystal, though it may grow in another, or be amorphous. The clean slab has no moment in rev-vdW-DF2, but r²SCAN+rVV10 has a magnetic state that is 5 meV an atom lower, which isn't used.", "method": "Plane-wave PAW DFT. rev-vdW-DF2 made the structures and vibrations, from starts that learned potentials proposed, and r²SCAN+rVV10, optB88-vdW and RPBE are single points on those structures. optB88-vdW is close kin to rev-vdW-DF2, so their agreement shows little, and RPBE has no dispersion, so it binds large fragments too weakly. A star marks what is adsorbed. Each fragment is alone in its cell on a clean face, where a film that grows is crowded and rough. Energies are electronic, with no zero-point energy unless they say so. The slab is Al48Ti36, with its lowest 48 atoms held, in a cell of 1.37 nm² by 25 Å, with a dipole correction. Its k-mesh is 2×2 shifted for structures and 3×3 for energies, which are extrapolated from a Gaussian smearing of 0.2 eV. Each energy had a search for lower electronic states. rev-vdW-DF2's also tested for a magnet, and the other methods have spin only where it found one. Free molecules and solids were relaxed in rev-vdW-DF2 too, in cells and meshes of their own, and each method has one cutoff for them and the slab. Atoms count as bonded within 1.22 times the sum of their covalent radii plus 0.1 Å, and hollows of different stacking aren't told apart. Wavenumbers are with the slab held still, so by the reduced mass the stretch of a bond to one of its atoms is too low, by up to about half where that atom is much the lighter.", "search": "The learned potential PET-MAD relaxed 112 starts, which were made by docking it at random sites. It then tried 64 changes to the lowest. Another learned potential relaxed 144 more starts. DFT relaxed 5 of the proposed structures.", "known_errors": ["Against 9 binding energies of H, O and small molecules on Ru, Rh and Ir, derived from measurements, the mean absolute error was 0.33 eV (29% of the mean size) in rev-vdW-DF2, 0.49 (43%) in r²SCAN+rVV10, 0.33 (29%) in optB88-vdW and 0.29 (25%) in RPBE. In rev-vdW-DF2, all of them were too strong. RPBE's error is mostly that of NH₃ and two alkanes, which it binds too weakly or not at all. In rev-vdW-DF2, 7 differences between them of over 0.2 eV (0.61 on average) were 25% off, and 100% had the right sign. So rev-vdW-DF2 missed our pass mark (0.2 eV and 25%, with differences under 50% off and 85% right in sign). Trends between faces are barely tested. No measured case had a halogen, a precursor or a large ligand, or was on Mo or a compound.", "In all 26 whole reactions that were checked against tabulated enthalpies (of metal halides, carbonyls and RuO₄), all four methods put the way from the gaseous precursor to the film too far uphill, by a mean 1.6 to 1.9 eV a molecule (47% to 57% of the mean size). Their spread doesn't show this error, and how it's shared among the steps is unknown.", "A random 75 early fragments were searched again, about three times as hard and from another seed. In rev-vdW-DF2 that found a state over 0.1 eV lower (3% of a mean formation energy) in 6 of them, by at most 0.8 eV. The larger ones among them had had about 50 to 65 starts on PET-MAD, where later ones have 112."], "first_starts_that_became_something_else_on_PET-MAD": {"AlH(N(CH3)2)* + H*": 31, "Al(N(CH3)2)* + 2 H*": 2}, "adsorption_energy_eV": {"reaction": "AlH2(N(CH3)2)(g) → AlH2(N(CH3)2)*", "rev-vdW-DF2": -2.27, "r²SCAN+rVV10": -2.55, "optB88-vdW": -2.25, "RPBE": -1.49, "range": "1.06 eV, 50% of their mean size (0.30 eV without RPBE)", "signs": "agree"}, "formation_energy_eV": {"reaction": "Al(solid) + 2 CH4(g) + NH3(g) → AlH2(N(CH3)2)* + 1.5 H2(g)", "rev-vdW-DF2": 0.1, "r²SCAN+rVV10": 0.2, "optB88-vdW": -0.1, "RPBE": 1.28, "range": "1.38 eV, 329% of their mean size (0.30 eV without RPBE)", "signs": "differ"}, "desorption": {"about": "Whole, by detailed balance with an ideal gas, assuming that every collision sticks with no barrier, on 15 sites a nm². It may react sooner. The adsorbate's atoms vibrate harmonically on a rigid slab, with imaginary modes and those under 50 cm⁻¹ raised to that, which understates the entropy of what is loosely bound.", "°C": [200, 300, 400], "rev-vdW-DF2_zero_point_change_on_adsorbing_eV": 0.04, "free_energy_of_adsorption_at_10_Pa_eV": {"rev-vdW-DF2": [-0.87, -0.59, -0.32], "r²SCAN+rVV10": [-1.15, -0.87, -0.6], "optB88-vdW": [-0.86, -0.58, -0.3], "RPBE": [-0.09, 0.19, 0.46]}, "log10_rate_constant_per_s": {"rev-vdW-DF2": [-5.3, -1.3, 1.5], "r²SCAN+rVV10": [-8.3, -3.7, -0.6], "optB88-vdW": [-5.2, -1.2, 1.6], "RPBE": [3.0, 5.6, 7.4], "range": [11.3, 9.3, 8.0], "range_without_RPBE": [3.1, 2.5, 2.2]}}, "in_rev-vdW-DF2": {"bonded": "Al to 4 Al and 1 Ti; N to 1 Al; H to 1 Al", "bonds_to_the_slab_Å": {"Al1–Al(s)": [2.67, 2.81, 2.96, 3.11], "Al1–Ti(s)": [2.83], "N6–Al(s)": [2.0], "H12–Al(s)": [1.75]}, "own_bonds_Å": {"Al1–N6": 1.99, "C2–N6": 1.48, "N6–C7": 1.48, "Al1–H11": 1.61, "Al1–H12": 1.8}, "bader_charge_e": -0.99, "bader_charges_e": {"Al1": 1.51, "C2": 0.29, "N6": -1.51, "C7": 0.3}, "work_function_eV": {"clean": 4.29, "with_it": 4.16}, "d_band_centre_of_the_bonded_atoms_when_clean_eV": 1.13, "largest_move_of_a_slab_atom_Å": 0.23, "wavenumbers_cm-1": "87 101 134 186 191 211 231 267 276 315 422 458 489 573 631 885 1023 1075 1095 1104 1137 1204 1289 1384 1412 1418 1435 1437 1451 1778 2885 2898 2943 2961 2971 2991", "poses_and_their_eV_above_it_on_the_structures_mesh": [["Al to 4 Al and 1 Ti; N to 1 Al; H to 1 Al", 0.0], ["Al to 3 Al and 1 Ti; N to 1 Al; H to 1 Al", 0.01], ["Al to 4 Al and 1 Ti; N to 1 Al; H to 1 Al (×2)", 0.11], ["Al to 4 Al and 1 Ti; N to 1 Al; H to 1 Al and 2 Ti; H to 1 Al", 0.12], ["Al to 2 Al and 2 Ti; N to 1 Al; H to 1 Ti; H to 1 Al", 0.16]], "structure_Å": "Al1 0.00 0.00 1.54; C2 1.17 -2.34 2.82; H3 0.45 -2.90 2.21; H4 2.06 -2.97 3.00; H5 0.71 -2.11 3.80; N6 1.56 -1.09 2.13; C7 2.49 -0.33 2.99; H8 2.02 -0.09 3.96; H9 3.41 -0.91 3.17; H10 2.78 0.62 2.51; H11 -0.28 1.08 2.70; H12 -1.38 -1.12 1.84; Ti(s) 0.12 0.19 -1.29; Al(s) 2.15 -1.26 0.23; Al(s) -1.94 -1.24 0.19; Al(s) 2.14 1.61 -0.05; Al(s) -1.94 1.60 -0.03"}, "run_times": ["a search for a fragment's poses with the learned potential PET-MAD (96 atoms): 486 s on 16 vCPUs (AMD EPYC).", "relaxations with a learned potential, and not DFT (96 atoms): 26 s on one shared H100.", "rev-vdW-DF2 relaxation of a slab, 6 runs (84 to 96 atoms): 24 to 79 s each on 16 vCPUs (AMD EPYC).", "rev-vdW-DF2 single point on a slab, with a search for lower electronic states, 4 runs (84 to 96 atoms): 22 to 993 s each on 16 vCPUs (AMD EPYC, Intel Xeon).", "r²SCAN+rVV10 single point on a slab, with a search for lower electronic states, 2 runs (84 to 96 atoms): 85 to 432 s each on 16 vCPUs (AMD EPYC, Intel Xeon).", "optB88-vdW single point on a slab, with a search for lower electronic states, 2 runs (84 to 96 atoms): 35 to 62 s each on 16 vCPUs (AMD EPYC, Intel Xeon).", "RPBE single point on a slab, with a search for lower electronic states, 2 runs (84 to 96 atoms): 26 to 31 s each on 16 vCPUs (AMD EPYC).", "rev-vdW-DF2 force constants of an adsorbate by finite differences in the DFT code, 2 runs (96 atoms): 380 to 2,024 s each on 16 vCPUs (AMD EPYC, Intel Xeon)."]}